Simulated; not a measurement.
{"formula": "Sr2AlPaO6", "space_group": "P2_1/c", "property": "effective masses", "method": {"name": "r²SCAN without spin–orbit coupling or phonons, as the bare bands' conductivity masses, averaged over each edge's carriers at 300 K", "program": "The DFT code and BoltzTraP2 26.3.1"}, "notes": ["A carrier's mass is the harmonic mean over directions.", "The distance to the next band is the least at one k-point, among the states within 0.1 eV of the edge.", "A density-of-states mass gives the effective density of states at 300 K, and can lie under the conductivity mass where a band isn't parabolic.", "Values are capped at 50 mₑ. A heavier mass is only rough, and the interpolation's noise can make it far too light.", "In reality an actinide's 5f bands are much changed by spin–orbit coupling and by correlation, which are left out, so the figures for any edge that is made of them are only a rough guide.", "Coordinates of k are in the reciprocal axes of the conventional cell.", "The remaining notes are on the crystal's structure and ground state.", "Few compounds of Pa have been made, so a missing competing phase is likelier than usual.", "Where empty 5f levels set the gap, that in r²SCAN can be far narrower than a hybrid functional's, and we haven't tested it against measurement.", "With spin–orbit coupling a gap in r²SCAN is usually too narrow, so it needn't be nearer the real one than the gap without."], "caution": "Some of these results are doubtful; see the notes after them.", "structure": {"cell": {"a": 5.744, "b": 5.723, "c": 9.897, "beta": 125.16}, "sites": [["Sr", "4e", 0.2433, 0.0172, 0.7483], ["Al", "2a", 0, 0, 0], ["Pa", "2d", 0.5, 0, 0.5], ["O", "4e", 0.181, 0.2406, 0.4689], ["O", "4e", 0.2256, 0.7141, 0.4686], ["O", "4e", 0.2949, 0.0078, 0.2356]], "relaxed_in": "r²SCAN", "starting_structure": "a calculated one from the Alexandria database"}, "values": {"electron_mass_mₑ": "over 50", "electron_masses_by_direction_mₑ": {"at 4° from [10−1]": "over 50", "along b": "over 50", "at 24° from the normal to the bc plane": "over 50"}, "electron_density_of_states_mass_mₑ": 38, "effective_density_of_conduction_states_at_300_K_per_cm3": 6e+21, "conduction_bottom_at": "zone-boundary point k = (0.5, 0, 0)", "distance_to_the_next_conduction_band_eV": 0.0, "hole_mass_mₑ": 10, "hole_masses_by_direction_mₑ": {"at 12° from a": 9.4, "along b": 9.9, "at 12° from the normal to the ab plane": 12}, "hole_density_of_states_mass_mₑ": 21, "effective_density_of_valence_states_at_300_K_per_cm3": 2.4e+21, "valence_top_at": "near k = (0.39, 0.32, −0.09)", "distance_to_the_next_valence_band_eV": 0.0}, "ground_state": {"method": "r²SCAN", "program": "dft", "energy_above_hull_meV_per_atom": 39, "magnetic_order": "none"}, "notes_on_the_results": {"notes": ["Electrons, whose edge lies at the zone-boundary point k = (0.5, 0, 0): 160 mₑ at 4° from [10−1], 300 along b and 400 at 24° from the normal to the bc plane, with a harmonic mean of 250. Their density-of-states mass, with all bands and valleys, is 38.3 mₑ. At the edge's own wavevector, the next band lies 0.02 eV higher. Among the states within 0.1 eV of the edge, that vertical distance falls to zero."], "on_the_method": {"known_error": "We have no test on bands as narrow as its electrons' and holes', whose masses depend strongly on the functional, and whose real carriers often hop as small polarons."}}, "run_times": {"this_property": ["r²SCAN single point with band energies, 5 runs (20 atoms, 36 k-points): from 9 s (bands at 283 k-points) to 38 s (bands at 320 k-points) on 16 vCPUs, summing to 2.0 min.", "r²SCAN single point with band energies (20 atoms, 36 k-points, bands at 1 k-point): 15 s on 4 vCPUs (Intel Xeon).", "BoltzTraP2, band interpolation and Boltzmann transport (20 atoms, 8 bands, 568 irreducible k-points): 7 s on 4 vCPUs (Intel Xeon).", "Together these used 33 vCPU-minutes."]}}